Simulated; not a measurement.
{"reaction": "Rh(Me-amd)(CO)2 + NH3 → Rh(NH2)(CO)2 + HMe-amd", "what": "Exchange of Me-amd in dicarbonyl(N,N'-dimethylacetamidinato)rhodium with NH3, in the gas", "ligands": {"Me-amd": "N,N'-dimethylacetamidinato", "CO": "carbonyl", "NH2": "amido"}, "about": "Each species is calculated as one uncharged molecule in vacuum, in its lowest form found, whatever its form in a real solid, liquid or vapour. Molecules are chosen to fill series, and some have never been made.", "series": ["Exchange of X in Rh(CO)2X with NH3, in the gas"], "method": {"program": "The DFT code, in Gaussian basis sets, with all electrons and scalar relativity (X2C).", "structures": "Shapes, conformers and spins were searched with the learned potential OrbMol-v2. The lowest few of each spin were then relaxed in PBE0-D3(BJ), which also gave the harmonic vibrations. That used x2c-TZVPPall on C and H, and the energies' basis on other atoms.", "energies": "Single points on those structures, each with a search for lower electronic states, in x2c-TZVPPall (quadruple zeta from K on) with added diffuse functions, and with no counterpoise correction. Open shells are unrestricted, and so is a singlet where that lowers it. Each species has the spin that is lowest in ωB97M-V, which is the main method. ωB97M(2) is a double hybrid. Its second-order term can fail badly for a partly filled d shell, above all in the first row.", "CCSD(T)": "On restricted Hartree–Fock orbitals, in x2c-TZVPPall, plus MP2's change on going to x2c-QZVPPall with added diffuse functions. Hf to Hg instead have cc-pwCVTZ-PP and cc-pwCVQZ-PP, with core potentials. The valence is correlated, with any shells just under it, and the rest is frozen. It isn't extrapolated to a complete basis.", "thermal_terms": "An ideal gas at 1 bar, of rigid rotors with PBE0-D3(BJ)'s unscaled harmonic vibrations. The entropy of modes under about 100 cm⁻¹ is damped by Grimme's formula. Only one conformer counts, so entropies and free energies of floppy molecules are rough. All the methods share these terms, and the spin–orbit shift.", "charges_and_bond_orders": "Intrinsic charges and spin populations come from the DFT code's own form of intrinsic atomic orbitals, and bond orders are Wiberg–Mayer indices in similar orbitals.", "spin_orbit_coupling": "Its shift is that of self-consistent two-component PBE0, in a triple-zeta basis with spin–orbit core potentials on heavy atoms. A light degenerate radical has its first-order lowering instead, and a free F, Cl or Br atom has its hydride's shift plus that lowering (an atom's from the DFT code's built-in PBE atom)."}, "check_against_measurements": "This reaction counts as unchecked, as the check had too few cases like it. On 30 measured exchange enthalpies (nearly all the mean, per ligand, of replacing all of a centre's halides, methyls or hydrides with HF or water), ωB97M-V is off by a mean of 5 kJ/mol (11%), and passes the marks that were set beforehand.", "check_of_the_search": "Of 139 random reactions that were searched again, with 2.5 times the effort and other random starts, 0 of 263 species and 2 of 32 saddles came out over 4 kJ/mol lower. The largest fall in a barrier was 41 kJ/mol (13%). The reaction enthalpies moved by a mean of 0.1 kJ/mol (0.04%). That leaves out 1 whose repeat hadn't ended.", "products_less_reactants": {"enthalpy_at_298_K_kJ_per_mol": {"ωB97M-V": 132.6, "PBE0-D3(BJ)": 127.1, "r²SCAN-D4": 125.4, "ωB97M(2)": 142.7, "CCSD(T)": 138.9}, "agreement": "The 5 values agree on its sign. They span 17 kJ/mol, or 13% of ωB97M-V's.", "its_parts_kJ_per_mol": {"ωB97M-V electronic energy": 132.9, "spin–orbit shift": 0.0, "PBE0-D3(BJ) zero-point energy": 3.4, "heating to 298 K": -3.7}, "PBE0-D3(BJ)_entropy_at_298_K_J_per_mol_K": 39, "ωB97M-V_Gibbs_energy_at_1_bar_kJ_per_mol": {"298 K": 121, "500 K": 111, "700 K": 99}, "D3(BJ)_dispersion's_part_of_PBE0's_value_kJ_per_mol": 9.5}, "barrier": {"path": "One step, in the reactant's spin, in which one molecule of the co-reactant binds to the centre, and passes a hydrogen to the leaving ligand's donor atom. No other mechanism was searched, and one may be faster. Any complex of the two reactants isn't calculated here. Where a Lewis acid meets a base such as NH3 or H2O, the barrier from their complex can be higher by 100 kJ/mol or more.", "search": "It's the lowest found in 16 tries with the learned potential OrbMol-v2, refined in PBE0-D3(BJ). Only the potential's own saddle, which lies close by, was followed downhill to both sides.", "check_against_measurements": "This kind of step is unchecked, as the check had no such case. A check on 9 measured activation energies (of β-hydride elimination from alkyls of B, Al and Ga, and of the decay of SiH4, Si2H6 and GeH4) missed its marks, as only 5 gave a saddle in PBE0. With ωB97M-V added for such saddles, 9 of the same cases give one, and ωB97M-V is off by a mean of 10 kJ/mol (6.3%), and most on Si2H6, whose saddle lies under its products. Its changes between like molecules are 83% off, and too few are clear for a verdict.", "notes": ["The saddle lies below the separate reactants, which first bind to each other.", "In enthalpy the saddle lies below the separate products, so parting those takes more than this barrier."], "from_the_separate_reactants_to_the_saddle_without_tunnelling": {"enthalpy_at_298_K_kJ_per_mol": {"ωB97M-V": -9.2, "PBE0-D3(BJ)": -20.2, "r²SCAN-D4": -21.9, "ωB97M(2)": -8.4, "CCSD(T)": -9.0}, "agreement": "The 5 values agree on its sign. They span 13 kJ/mol, or 147% of ωB97M-V's.", "its_parts_kJ_per_mol": {"ωB97M-V electronic energy": -3.8, "spin–orbit shift": 0.0, "PBE0-D3(BJ) zero-point energy": 1.0, "heating to 298 K": -6.4}, "PBE0-D3(BJ)_entropy_at_298_K_J_per_mol_K": -164, "ωB97M-V_Gibbs_energy_at_1_bar_kJ_per_mol": {"298 K": 40, "500 K": 72, "700 K": 104}, "D3(BJ)_dispersion's_part_of_PBE0's_value_kJ_per_mol": -11.2}, "saddle_in_PBE0-D3(BJ)": {"imaginary_wavenumber_cm⁻¹": 998, "breaking": [{"bond": "N–H", "length_Å": 1.266, "order": 0.46}, {"bond": "Rh–N", "length_Å": 3.254, "order": 0.0}], "forming": [{"bond": "N–H", "length_Å": 1.282, "order": 0.42}, {"bond": "Rh–N", "length_Å": 2.087, "order": 0.43}], "moving_hydrogen's_intrinsic_charge_e": 0.29, "centre's_intrinsic_charge_e": 0.45, "atoms_Å": "Rh 0.000 0.000 0.000; C 0.381 -3.713 -2.772; N 0.290 -2.753 -1.710; C -0.339 -2.981 -0.583; C -0.993 -4.312 -0.332; N -0.389 -2.033 0.351; C -0.943 -2.387 1.643; H -0.589 -3.939 -3.232; H 1.014 -3.296 -3.557; H 0.833 -4.663 -2.464; H -1.941 -4.196 0.192; H -1.174 -4.839 -1.265; H -0.350 -4.943 0.288; H -2.041 -2.359 1.657; H -0.590 -1.679 2.391; H -0.630 -3.379 1.979; C 0.416 1.763 -0.304; O 0.698 2.850 -0.502; C -1.445 0.516 1.034; O -2.342 0.876 1.637; N 1.531 -0.597 -1.287; H 0.976 -1.672 -1.663; H 2.381 -0.806 -0.776; H 1.775 0.069 -2.007"}}, "rates": {"method": "Transition-state theory for this one path, with no tunnelling or recrossing, for a free precursor molecule in 100 Pa of the co-reactant. It's capped where the step or its reverse would outrun the collisions of hard spheres 5 Å across. Where the two bind by over about 90 kJ/mol, most of the precursor can be held as their complex, and reacts more slowly than this. It's the forward rate alone, in the high-pressure limit, so a small molecule at a reactor's pressure can be far slower, and a surface far faster. The rates aren't checked against measurements, and an error of 10 kJ/mol changes one 8-fold at 300 °C. The methods share their entropies, whose error can be tenfold too, and isn't in the spread.", "200 °C": {"log10_of_the_rate_per_s": {"ωB97M-V": -5.7, "PBE0-D3(BJ)": -5.1, "r²SCAN-D4": -4.9, "ωB97M(2)": -6.8, "CCSD(T)": -6.4}, "spread_across_methods_in_powers_of_ten": 1.9, "in_ωB97M-V": {"set_by": "the products' parting", "ΔH_kJ_per_mol": 132, "log10_of_the_prefactor_of_exp(−ΔH/RT)_per_s": 8.9}}, "300 °C": {"log10_of_the_rate_per_s": {"ωB97M-V": -3.1, "PBE0-D3(BJ)": -2.6, "r²SCAN-D4": -2.4, "ωB97M(2)": -4.0, "CCSD(T)": -3.6}, "spread_across_methods_in_powers_of_ten": 1.6, "in_ωB97M-V": {"set_by": "the products' parting", "ΔH_kJ_per_mol": 132, "log10_of_the_prefactor_of_exp(−ΔH/RT)_per_s": 9.0}}, "400 °C": {"log10_of_the_rate_per_s": {"ωB97M-V": -1.2, "PBE0-D3(BJ)": -0.8, "r²SCAN-D4": -0.7, "ωB97M(2)": -2.0, "CCSD(T)": -1.7}, "spread_across_methods_in_powers_of_ten": 1.3, "in_ωB97M-V": {"set_by": "the products' parting", "ΔH_kJ_per_mol": 132, "log10_of_the_prefactor_of_exp(−ΔH/RT)_per_s": 9.0}}}, "species": [{"species": "Rh(Me-amd)(CO)2", "name": "dicarbonyl(N,N'-dimethylacetamidinato)rhodium", "formula": "C6H9N2O2Rh", "spin": "singlet", "spins_tried": ["singlet", "triplet"], "starts_relaxed": {"by the learned potential": 30, "by DFT, until clearly higher": 2}, "in_PBE0-D3(BJ)": {"bonds_to_the_centre": [{"ligand": "Me-amd", "count": 1, "binds": "by 2 of its 2 possible donor atoms", "distances_Å": {"Rh–N": [2.067, 2.068]}, "sum_of_those_bonds'_orders": 0.77, "ligand's_intrinsic_charge_e": -0.34}, {"ligand": "CO", "count": 2, "distances_Å": {"Rh–C": 1.846}, "bond_order": 1.02, "relaxed_force_constant_N_per_m": 327, "ligand's_intrinsic_charge_e": -0.05}], "angles_degrees": {"C–Rh–C": [91], "C–Rh–N": [103, 166, 167], "N–Rh–N": [64]}, "centre's_charge_e": {"intrinsic": 0.45, "Bader": 0.65}, "dipole_moment_D": 3.95, "highest_filled_level_eV": -5.96, "orbital_gap_eV": 4.67, "zero_point_energy_kJ_per_mol": 390.3, "entropy_at_298_K_J_per_mol_K": 486, "strongest_harmonic_infrared_bands_[cm⁻¹,km/mol]": [[1432, 94], [1585, 214], [2095, 983], [2159, 716], [2997, 187]], "atoms_Å": "Rh 0.000 0.000 0.000; C 0.494 -2.272 -2.300; N -0.063 -1.763 -1.079; C -0.148 -2.470 0.038; C 0.166 -3.922 0.167; N -0.520 -1.701 1.053; C -0.473 -2.147 2.416; H -0.031 -3.170 -2.641; H 0.383 -1.520 -3.080; H 1.562 -2.512 -2.221; H -0.607 -4.426 0.747; H 0.252 -4.402 -0.804; H 1.111 -4.052 0.702; H -1.024 -3.083 2.555; H -0.939 -1.398 3.054; H 0.551 -2.303 2.781; C 0.503 1.241 -1.270; O 0.825 1.987 -2.069; C -0.048 1.313 1.296; O -0.076 2.105 2.115"}}, {"species": "NH3", "name": "ammonia", "formula": "H3N", "smiles": "N", "spin": "singlet"}, {"species": "Rh(NH2)(CO)2", "name": "amidodicarbonylrhodium", "formula": "C2H2NO2Rh", "spin": "singlet", "spins_tried": ["singlet", "triplet"], "starts_relaxed": {"by the learned potential": 30, "by DFT, until clearly higher": 10}, "in_PBE0-D3(BJ)": {"bonds_to_the_centre": [{"ligand": "NH2", "count": 1, "distances_Å": {"Rh–N": 1.913}, "bond_order": 0.77, "relaxed_force_constant_N_per_m": 336, "ligand's_intrinsic_charge_e": -0.37}, {"ligand": "CO", "count": 1, "distances_Å": {"Rh–C": 1.864}, "bond_order": 0.95, "relaxed_force_constant_N_per_m": 261, "ligand's_intrinsic_charge_e": -0.06}, {"ligand": "CO", "count": 1, "distances_Å": {"Rh–C": 1.802}, "bond_order": 1.15, "relaxed_force_constant_N_per_m": 377, "ligand's_intrinsic_charge_e": 0.0}], "angles_degrees": {"C–Rh–C": [87], "C–Rh–N": [117, 156]}, "centre's_charge_e": {"intrinsic": 0.44, "Bader": 0.58}, "dipole_moment_D": 1.39, "highest_filled_level_eV": -6.97, "orbital_gap_eV": 4.74, "zero_point_energy_kJ_per_mol": 111.6, "entropy_at_298_K_J_per_mol_K": 357, "strongest_harmonic_infrared_bands_[cm⁻¹,km/mol]": [[539, 30], [637, 65], [693, 53], [2097, 1029], [2166, 556]], "atoms_Å": "Rh 0.000 0.000 0.000; N 0.375 -0.938 -1.624; H 0.555 -1.933 -1.669; H 0.795 -0.507 -2.438; C -1.063 0.860 1.266; O -1.723 1.383 2.032; C 1.394 0.352 1.086; O 2.290 0.566 1.759"}}, {"species": "HMe-amd", "name": "N,N'-dimethylacetamidine", "formula": "C4H10N2", "smiles": "CN=C(C)NC", "spin": "singlet"}], "run_times": ["search over shapes, conformers and spins, with the learned potential OrbMol-v2, 4 runs (4 to 20 atoms): 11 to 184 s each on 4 vCPUs (AMD EPYC).", "PBE0-D3(BJ) relaxations and vibrations, in the DFT code (20 atoms): 524 s on 8 vCPUs (AMD EPYC).", "single points in four functionals, with PBE0's charges and bond orders, in the DFT code (20 atoms): 208 s on 8 vCPUs (AMD EPYC).", "PBE0-D3(BJ) relaxations and vibrations, in the DFT code, 3 runs (4 to 16 atoms): 7 to 1,640 s each on 4 vCPUs (AMD EPYC).", "single points in four functionals, with PBE0's charges and bond orders, in the DFT code, 3 runs (4 to 16 atoms): 15 to 110 s each on 4 vCPUs (AMD EPYC).", "PBE0 single points without and with spin–orbit coupling, in the DFT code, 2 runs (20 to 24 atoms): 17 to 31 s each on 8 vCPUs (AMD EPYC).", "CCSD(T) in a triple-zeta basis, and MP2 in a quadruple-zeta one, in the DFT code, 2 runs (20 to 24 atoms): 29 to 42 s each on one H200.", "PBE0 single points without and with spin–orbit coupling, in the DFT code, 3 runs (4 to 16 atoms): 3 to 9 s each on 4 vCPUs (AMD EPYC).", "CCSD(T) in a triple-zeta basis, and MP2 in a quadruple-zeta one, in the DFT code (4 atoms): 3 s on 4 vCPUs (AMD EPYC).", "CCSD(T) in a triple-zeta basis, and MP2 in a quadruple-zeta one, in the DFT code, 2 runs (8 to 16 atoms): 34 to 42 s each on 16 vCPUs (AMD EPYC).", "search for the saddle point, with the learned potential OrbMol-v2 (24 atoms): 352 s on 4 vCPUs (AMD EPYC).", "PBE0-D3(BJ) saddle search and vibrations, in the DFT code (24 atoms): 183 s on 16 vCPUs (AMD EPYC).", "single points in four functionals, with PBE0's charges and bond orders, in the DFT code (24 atoms): 171 s on 16 vCPUs (AMD EPYC)."]}